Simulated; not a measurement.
{"formula": "MgHg3Cl8", "space_group": "R-3m", "property": "electric field gradients and quadrupole couplings", "method": {"name": "r²SCAN+rVV10", "program": "dft", "known_error": "These runs use's own PAW data, which differ from the ground state's."}, "notes": ["The gradients are for atoms at rest. Vzz is the tensor's principal value of largest size. A coupling is the size of eQVzz/h, for the isotope's tabulated quadrupole moment Q (Stone, IAEA, INDC(NDS)-0833, 2021). A site's number counts its element's sites in the structure's order.", "Spin–orbit coupling is left out, which can move the gradients at and beside Hg. In our tests it moved some heavy elements' by next to nothing, and Bi's in Bi₂Se₃ by over half.", "We haven't compared a gradient at Hg with measurement, so the known error doesn't cover it.", "The remaining notes are on the crystal's structure and ground state.", "The gap of a halide in r²SCAN+rVV10 is typically 25 to 35% too narrow, by our tests."], "values": {"sites": {"Mg": {"Vzz_1e21_V_per_m2": 0.184, "asymmetry": 0.0, "isotope": "25Mg", "quadrupole_coupling_size_MHz": 0.884, "highest_NQR_line_MHz": 0.265}, "Hg": {"Vzz_1e21_V_per_m2": 5.99, "asymmetry": 0.14, "Vzz_axis": "at 81° to its shortest bond (to Cl)", "isotope": "201Hg", "quadrupole_coupling_size_MHz": 56.1, "highest_NQR_line_MHz": 28.1}, "Cl1": {"Vzz_1e21_V_per_m2": -2.76, "asymmetry": 0.0, "isotope": "35Cl", "quadrupole_coupling_size_MHz": 5.46, "highest_NQR_line_MHz": 2.73}, "Cl2": {"Vzz_1e21_V_per_m2": -4.81, "asymmetry": 0.11, "isotope": "35Cl", "quadrupole_coupling_size_MHz": 9.5, "highest_NQR_line_MHz": 4.76}}}, "structure": {"cell": {"a": 7.678, "c": 17.433}, "sites": [["Mg", "3a", 0, 0, 0], ["Hg", "9e", 0.5, 0, 0], ["Cl", "6c", 0, 0, 0.2496], ["Cl", "18h", 0.1571, 0.8429, 0.082]], "relaxed_in": "r²SCAN+rVV10", "starting_structure": "a calculated one from the Alexandria database"}, "ground_state": {"method": "r²SCAN+rVV10", "program": "dft", "energy_above_hull_meV_per_atom": 32, "magnetic_order": "none"}, "notes_on_the_results": {"notes": ["Among the atoms of Hg, Vzz lies along 3 different directions.", "The remaining notes are on the crystal's structure and ground state.", "The crystal's relaxation began in space group C2/m with 12 atoms in the primitive cell, and ended within 0.03 Å of the higher symmetry of space group R-3m."]}, "run_times": {"this_property": ["r²SCAN+rVV10 single point with electric field gradients (12 atoms, 5×5×5 k-mesh): 44 s on 4 vCPUs (Intel Xeon)."]}}